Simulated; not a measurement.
{"formula": "RbSb(AsO4)2", "space_group": "R-3", "property": "band gap", "method": {"name": "HSE06, without phonons or spin–orbit coupling, but for the values that name the coupling", "program": "dft", "known_error": "In our tests on crystals other than halides to which it gave 4 to 6 eV, HSE06 missed 14 measured band gaps by 0.4 eV on average, nearly always too narrow, and 28 edges of absorption by as much, either way."}, "notes": ["HSE06's band edges were sought on its k-mesh, at points where the ground state's bands lie at or near their edges, and where its own levels pointed to a narrower gap. So a place that symmetry doesn't fix is usually taken from those bands, and is only rough.", "The change that spin–orbit coupling makes to the gap is from HSE06 made self-consistent with it.", "Coordinates of k are in the reciprocal axes of the conventional cell."], "structure": {"cell": {"a": 4.949, "c": 27.119}, "sites": [["Rb", "3a", 0, 0, 0], ["Sb", "3b", 0, 0, 0.5], ["As", "6c", 0, 0, 0.2329], ["O", "6c", 0, 0, 0.2929], ["O", "18f", 0.0007, 0.3584, 0.1236]], "relaxed_in": "r²SCAN", "starting_structure": "a calculated one from the Alexandria database"}, "values": {"band_gap_eV": 4.42, "gap_type": "indirect", "valence_top_at": "zone-boundary point k = (0, 0, 1.5)", "conduction_bottom_at": "Γ", "least_direct_gap_eV": 4.59, "least_direct_gap_at": "near k = (0, 0, 0.5)", "band_gap_with_spin_orbit_eV": 4.41, "least_direct_gap_with_spin_orbit_eV": 4.58}, "ground_state": {"method": "r²SCAN", "program": "dft", "energy_above_hull_meV_per_atom": 0, "band_gap_eV": 3.29, "band_gap_with_spin_orbit_eV": 3.28, "magnetic_order": "none"}, "run_times": {"this_property": ["HSE06 single point with band energies, 2 runs (12 atoms, bands at 2 k-points): 17 s (32 k-points) and 17 s (25 k-points) on 16 vCPUs (Intel Xeon).", "HSE06+SOC single point with band energies (12 atoms, 25 k-points, bands at 2 k-points): 85 s on 16 vCPUs (Intel Xeon).", "Together these used 32 vCPU-minutes."]}}